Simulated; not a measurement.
{"formula": "CaCu2SiS4", "space_group": "I-42m", "property": "elastic stiffness", "method": {"name": "r²SCAN, from the stresses under strains of about 1% with the atoms relaxed, at 0 K", "program": "dft", "known_error": "In our tests of r²SCAN on semiconductors and insulators without moments, the bulk modulus was typically 6% from the measured one (167 crystals), and the shear modulus 4%, mostly too high (57)."}, "notes": ["The constants are the independent ones, in Voigt's notation, with x along a and y in the plane of a and b.", "The first three moduli are a polycrystal's, as Hill's means of Reuss's and Voigt's bounds, and they give the sound speeds and the Debye temperature. The hydrostatic bulk modulus is a single crystal's, in the limit of zero pressure. The minimum conductivity is Cahill's estimate of what vibrations alone would carry in the same solid fully disordered, at high temperature, and isn't the crystal's.", "An elastically stable crystal can still have unstable vibrations.", "The remaining notes are on the crystal's structure and ground state.", "r²SCAN puts Cu's and Ag's filled d levels too high, so such a compound's gap is typically 0.6 to 1.1 eV too narrow, and can close."], "caution": "Some of these results are doubtful; see the notes after them.", "structure": {"cell": {"a": 5.876, "c": 9.074}, "sites": [["Ca", "2a", 0, 0, 0], ["Cu", "4d", 0, 0.5, 0.25], ["Si", "2b", 0, 0, 0.5], ["S", "8i", 0.2064, 0.2064, 0.3614]], "relaxed_in": "r²SCAN", "starting_structure": "a calculated one from the Alexandria database"}, "values": {"bulk_modulus_GPa": 66.6, "shear_modulus_GPa": 17.1, "young_modulus_GPa": 47.3, "poisson_ratio": 0.38, "elastically_stable": true, "elastic_constants_GPa": {"C11": 113, "C12": 71.8, "C13": 61.8, "C33": 58.6, "C44": 29.6, "C66": 11.1}, "density_g_per_cm3": 3.43, "hydrostatic_bulk_modulus_GPa": 58.2, "bulk_modulus_bounds_GPa": [58.2, 74.9], "shear_modulus_bounds_GPa": [14.3, 19.9], "universal_anisotropy_index": 2.2, "bulk_over_shear_modulus": 3.89, "young_moduli_along_x_y_z_GPa": [46.4, 46.4, 17.2], "linear_compressibilities_along_x_y_z_per_TPa": [-1.01, -1.01, 19.2], "longitudinal_sound_speed_km_per_s": 5.11, "transverse_sound_speed_km_per_s": 2.24, "mean_sound_speed_km_per_s": 2.52, "debye_temperature_K": 279, "minimum_lattice_thermal_conductivity_W_per_m_K": 0.73}, "ground_state": {"method": "r²SCAN", "program": "dft", "energy_above_hull_meV_per_atom": 42, "magnetic_order": "none"}, "notes_on_the_results": {"notes": ["The crystal is so anisotropic that its polycrystal's shear modulus, and what follows from that, is only a rough guide."]}, "run_times": {"this_property": ["r²SCAN relaxation in a fixed cell for the elastic constants, 2 runs (8 atoms, 5×5×5 k-mesh, 4 steps): 9 to 12 s each on 16 vCPUs (AMD EPYC).", "r²SCAN relaxation in a fixed cell for the elastic constants, 3 runs (8 atoms, 5×5×5 k-mesh): from 9 s (1 step) to 24 s (5 steps) on 4 vCPUs (AMD EPYC), summing to 56 s.", "Together these used 9.3 vCPU-minutes."]}}